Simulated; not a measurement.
{"formula": "CaGaO(BO3)", "space_group": "Ccc2", "property": "refractive index and optical absorption", "method": {"name": "r²SCAN by independent particles, moved to HSE06's gap, without excitons, local fields, phonons or spin–orbit coupling", "program": "dft", "known_error": "In our tests on 54 crystals with direct gaps over 1.2 eV, it missed the refractive index measured below the gap by 3% on average, while Abbe numbers were about a quarter too high, and absorption near the edge was often only half the measured."}, "notes": ["The remaining notes are on the crystal's structure and ground state.", "The gap in r²SCAN is typically 20 to 30% too narrow, by our tests."], "structure": {"cell": {"a": 8.302, "b": 15.485, "c": 5.846}, "sites": [["Ca", "8d", 0.1421, 0.0909, 0], ["Ga", "8d", 0.0178, 0.2941, 0.2731], ["B", "8d", 0.24, 0.3917, 0.5401], ["O", "8d", 0.0368, 0.2288, 0.0182], ["O", "8d", 0.129, 0.0569, 0.5735], ["O", "8d", 0.1528, 0.3701, 0.7333], ["O", "8d", 0.1971, 0.3641, 0.3229]], "relaxed_in": "r²SCAN", "starting_structure": "a measured one from the Crystallography Open Database"}, "values": {"refractive_index_at_long_wavelengths": 1.62, "electronic_permittivity": 2.64, "refractive_index_at_589_nm": 1.64, "refractive_index_at_589_nm_by_polarisation": {"along a": 1.63, "along b": 1.63, "along c": 1.66}, "birefringence_at_long_wavelengths": 0.029, "birefringence_at_589_nm": 0.03, "abbe_number": 58, "onset_of_direct_absorption_at_1_per_μm_eV": 6.07, "onset_above_band_gap_eV": 0.21, "onset_of_direct_absorption_at_10_per_μm_eV": 6.96, "direct_absorption_at_589_nm_per_μm": 0, "efficiency_of_an_ideal_solar_cell_0.5_μm_thick_by_direct_absorption_percent": 0.0}, "ground_state": {"method": "r²SCAN", "program": "dft", "energy_above_hull_meV_per_atom": 10, "magnetic_order": "none"}, "notes_on_the_results": {"notes": ["Every transition is moved up by 1.16 eV, which makes the least direct gap 5.93 eV, as in HSE06. The band gap in HSE06 is 5.86 eV, and without phonons nothing is absorbed between the two.", "The transition across r²SCAN's least direct gap, at Γ, is weak: its Kane energy 2|p|²/m is 0.13 eV, as a mean over polarisations (0.00 along a, 0.00 along b and 0.40 along c). The first transition at that point whose mean Kane energy is 1 eV or more lies 0.72 eV higher.", "Some polarisation reaches 1 per μm at 6.01 eV, and at 6.23 eV all of them do, a spread of 0.22 eV. By axis, it is first reached at 6.01 eV along a, 6.23 eV along b and 6.18 eV along c.", "Up to 13 eV, the mean ε₂, smoothed, has a peak of 3.1 at 11.0 eV.", "The onsets share the error of HSE06's gap. In our tests on crystals other than halides to which it gave 4 to 6 eV, HSE06 missed 14 measured band gaps by 0.4 eV on average, nearly always too narrow, and 28 edges of absorption by as much, either way."]}, "run_times": {"this_property": ["HSE06 single point with band energies (28 atoms, 24 k-points, bands at 1 k-point): 28 s on 16 vCPUs (AMD EPYC).", "r²SCAN single point with independent-particle optics, 2 runs (28 atoms, 48 k-points): 46 s (1 k-point for the optics, 72 empty bands) and 8.2 min (102 empty bands) on 4 vCPUs (AMD EPYC).", "Together these used 43 vCPU-minutes."]}}